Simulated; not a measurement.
{"formula": "Sc3ZrRu4", "space_group": "R-3m", "property": "optical response and colour of a metal", "method": {"name": "r²SCAN", "program": "our DFT code", "known_error": "In our tests on 21 metals, its reflectance near 633 nm missed the measured one by 4 percentage points in the median, but by 19 to 28 in copper, TiN and AuAl₂, and in an earlier test by 38 in VN."}, "notes": ["The spectrum is that of independent particles, without local fields or spin–orbit coupling. The free electrons' damping isn't calculated, but taken as 0.1 eV. The transitions between bands are smeared by 0.1 eV, and their lifetimes, which would smooth peaks and dips, are left out.", "A reflectance is a flat surface's at normal incidence, and the colour is that of its mirror reflection in daylight. They and ε are means over polarisations. The film is free-standing and has that mean ε, and the sunlight is AM1.5G. The sphere is far smaller than the wavelength, and a value for a range is a mean over photon energy. The dip is the lowest clear local minimum from 390 to 750 nm, and its place is only rough.", "The lowest plasmon is taken as the first energy at which ε₁ rises through zero with an ε₂ under 2, or under 5 if that zero is sharp. The strongest peak of energy loss can lie far higher. Over 8 eV ε₁ often grazes zero, so the plasmon can be many eV wide, and another zero could have counted. Its energy hasn't been tested against measurement."], "structure": {"cell": {"a": 4.54, "c": 22.196}, "sites": [["Sc", "3a", 0, 0, 0], ["Sc", "6c", 0, 0, 0.2518], ["Zr", "3b", 0, 0, 0.5], ["Ru", "6c", 0, 0, 0.1259], ["Ru", "6c", 0, 0, 0.376]], "relaxed_in": "r²SCAN", "starting_structure": "a calculated one from the Alexandria database"}, "values": {"unscreened_plasma_energy_of_free_electrons_eV": 6.18, "least_unscreened_plasma_energy_over_polarisations_eV": 6.12, "polarisation_of_plasmon_and_onset": "none, as they are those of the mean ε", "lowest_plasmon_eV": 11.46, "interband_onset_eV": null, "reflectance_percent": {"450 nm": 42, "550 nm": 47, "633 nm": 42, "650 nm": 41}, "permittivity_at_633_nm": {"ε1": 7.9, "ε2": 14}, "dip_in_reflectance": {"wavelength_nm": 720, "reflectance_percent": 35}, "interband_ε2": {"0.5 eV": 40, "0.75 eV": 18, "1 eV": 6.9, "1.25 eV": 4.5, "1.5 eV": 8.9, "2 eV": 14, "3 eV": 14, "5 eV": 11}, "colour_CIELAB": {"L*": 73, "a*": -4, "b*": 4, "C*": 5}, "sunlight_absorbed_by_an_opaque_piece_percent": 42, "daylight_through_a_10_nm_film_percent": 27, "width_of_hyperbolic_range_eV": 0.0, "absorption_of_a_small_sphere_in_water_um2_per_um3": {"400 to 700 nm": 12, "700 to 1350 nm": 9.7}, "mean_interband_ε2_from_800_to_2500_nm": 13}, "ground_state": {"method": "r²SCAN", "program": "our DFT code", "energy_above_hull_meV_per_atom": 0, "magnetic_order": "none"}, "repeats": [{"of": "a metal's optical spectrum", "report": ["Where the record gives no value, any figure that this repeat has for it isn't a value either.", "Optical spectrum by independent particles, in VASP with r²SCAN, on the structure that r²SCAN relaxed in our DFT code, without local fields or spin–orbit coupling. It takes from our DFT code what the highest bands add to ε₁. The free electrons' damping isn't calculated, but taken as 0.1 eV. VASP smears the transitions by 0.25 eV, against 0.1 in our DFT code, so more of the lowest ones' absorption can show at 0.5 eV.", "The free electrons' plasma energy is 5.99 eV (6.0 across c and 5.9 along c). The mean ε₁ first rises through zero at 1.59 eV, but with an ε₂ of 11 that is too damped to count as a plasmon. The lowest zero that is sharp, or has little loss, is the plasmon at 11.49 eV.", "The transitions between bands give a mean ε₂ of 68 at 0.5 eV, 9.5 at 1 eV, 14 at 2 eV, 14 at 3 eV and 13 at 5 eV. Up to 8 eV, it has a peak of 22 at 3.9 eV. It is already over 1 at 0.3 eV, the lowest energy that is looked at, so no onset is given. A clear window, in which it stays under 1 just above the plasmon, is looked for only where the plasmon lies under 5 eV.", "At 633 nm (1.96 eV) the mean ε is 5.5 + 14i, which carries no surface plasmon at this wavelength, so that the quality −ε₁/ε₂ counts as 0, and a flat surface reflects 43%, as a mean over polarisations.", "It reflects 42% at 450 nm, 46% at 550 nm and 42% at 650 nm, with a dip to 41% at 704 nm. In daylight that is a lightness L* of 73, with a* = −3 (red is positive and green negative) and b* = 3 (yellow is positive and blue negative), for a chroma of 4.", "An opaque piece absorbs 42% of sunlight (AM1.5G), and a free film 10 nm thick, with its ε averaged over directions, would pass 28% of daylight.", "A sphere of it in water, far smaller than the wavelength, has a cross-section for absorption, in μm² for each μm³, of 13 from 400 to 700 nm and 8.9 from 700 to 1350 nm, as means over photon energy. Between 0.5 and 5 eV its most prominent peak is at 1.46 eV, where it is 16 and ε is −3.9 + 9.9i for the polarisation that absorbs most. By 5 eV it has risen further, to 40. The sphere's plasmon needs ε₁ near −3.5 and a small ε₂.", "From 800 to 2500 nm the transitions between bands give a mean ε₂ of 17. Within that range their ε₂ is 68 at 0.5 eV, 21 at 0.75 eV, 9.5 at 1 eV, 6.9 at 1.25 eV and 9.2 at 1.5 eV.", "Between 0.3 and 8 eV, ε₁ has opposite signs for two polarisations over no range that is 0.05 eV wide, so it isn't hyperbolic.", "These values are from the mean of the spectra on several k-meshes, whose plasma energies are 5.9, 5.9 and 6.2 eV."]}], "notes_on_the_results": {"notes": ["The free electrons' plasma energy is 6.18 eV (6.2 across c and 6.1 along c). The mean ε₁ first rises through zero at 1.63 eV, but with an ε₂ of 9.0 that is too damped to count as a plasmon. The lowest zero that is sharp, or has little loss, is the plasmon at 11.46 eV.", "Up to 8 eV, the mean ε₂ of the transitions between bands has local peaks of 17 at 2.3 eV and 24 at 3.9 eV. It is already over 1 at 0.3 eV, the lowest energy that is looked at, so no onset is given. A clear window, in which it stays under 1 just above the plasmon, is looked for only where the plasmon lies under 5 eV.", "Between 0.5 and 5 eV, a small sphere of it in water absorbs with its most prominent peak at 1.40 eV, where its cross-section for each volume is 18 μm² per μm³ and ε is −4.4 + 8.3i for the polarisation that absorbs most. By 5 eV that cross-section has risen further, to 44. The sphere's plasmon needs ε₁ near −3.5 and a small ε₂."]}, "run_times": {"this_property": ["Our DFT code, r²SCAN single point with independent-particle optics (8 atoms, 500 k-points, 136 bands, k·p interpolation between the k-points): 1.7 min on 4 vCPUs (AMD EPYC)."]}}